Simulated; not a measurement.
{"formula": "SrCaMg2Bi4", "space_group": "I4mm", "property": "Bader charges", "method": {"name": "r²SCAN+rVV10, with Bader's analysis of the density", "program": "our DFT code", "known_error": "In our tests on over 100 crystals, our DFT code's and VASP's mean charges of an element differed by 0.01 e in the median, and by about 0.3 e at most, in perchlorates, where our DFT code's match a calculation with all the electrons."}, "notes": ["Sites are numbered by element in the order of the structure's list, and are given only where an element's atoms differ by 0.05 e or more.", "A Bader charge is not an oxidation state: in a salt it's usually smaller, and in an alloy it also counts how the atoms share the space.", "Our own script averages the atoms' charges, and gives any maximum of the density on a bond between two like atoms of a non-metal or metalloid to those atoms.", "Electrons between the atoms, as in an electride, count as an atom's unless the density has a maximum there.", "The values leave out spin–orbit coupling."], "structure": {"cell": {"a": 4.561, "c": 23.419}, "sites": [["Sr", "2a", 0, 0, 0], ["Ca", "2a", 0, 0, 0.2209], ["Mg", "4b", 0, 0.5, 0.3581], ["Bi", "2a", 0, 0, 0.4385], ["Bi", "2a", 0, 0, 0.7771], ["Bi", "4b", 0, 0.5, 0.1144]], "relaxed_in": "r²SCAN+rVV10", "starting_structure": "a calculated one from the Open Quantum Materials Database"}, "values": {"mean_charges_e": {"Sr": 1.39, "Ca": 1.41, "Mg": 1.5, "Bi": -1.45}, "charges_of_unlike_sites_e": {"Bi1": -2.25, "Bi2": -2.25, "Bi3": -0.65}, "mean_basin_volumes_Å3": {"Sr": 21.3, "Ca": 16.1, "Mg": 7.9, "Bi": 47.6}}, "ground_state": {"method": "r²SCAN+rVV10", "program": "our DFT code", "energy_above_hull_meV_per_atom": 27, "magnetic_order": "none"}, "run_times": {"this_property": ["Our DFT code, r²SCAN+rVV10 single point with Bader charges (8 atoms, 512 k-points): 92 s on 4 vCPUs (Intel Xeon)."]}}